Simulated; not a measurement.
{"formula": "LaNi3", "space_group": "R-3m", "property": "surface energy and work function", "of": {"face": "(0 0 0 1)", "termination": "half a plane of Ni, with La at 0.72 Å beneath it as cut"}, "method": {"name": "r²SCAN on a slab", "program": "dft", "known_error": "In our r²SCAN tests on four faces of Fe and Ni, work functions were 0.25 to 1.0 eV too low, and Fe's mean surface energy matched measurement; other magnets' are untested."}, "notes": ["The slab was started in the crystal's magnetic order, and no other was tried at the face.", "The surface stress is rough: in our test on one face of a metal, it went from 0.8 to 1.9 N/m with the mesh and the thickness.", "The cut leaves half of one plane on each side, and a face that ends in a whole plane can have very different values.", "The cut breaks 41.4 La–Ni (2.98 to 3.22 Å), 13.8 La–La (3.23 Å) and 13.8 Ni–Ni (2.59 Å) bonds per nm², for the two new faces together.", "The slab is bare and stoichiometric. A learned potential (PET-OMat) chose its cut and starting positions, from which r²SCAN relaxed it. A reconstruction may have been missed, and no other thickness was tried."], "caution": "The crystal's structure or ground state is in some doubt; see the notes after the results.", "values": {"surface_energy_J_per_m2": 1.07, "work_function_eV": 2.75, "tensile_surface_stress_averaged_over_directions_N_per_m": 3.2, "outer_atoms_move_out_from_slab_middle_A": {"Ni": -0.34}}, "structure": {"cell": {"a": 5.013, "c": 24.851}, "sites": [["La", "3a", 0, 0, 0], ["La", "6c", 0, 0, 0.1378], ["Ni", "3b", 0, 0, 0.5], ["Ni", "6c", 0, 0, 0.3324], ["Ni", "18h", 0.1674, 0.8326, 0.2533]], "relaxed_in": "r²SCAN", "starting_structure": "a measured one from the Crystallography Open Database", "slab": {"atoms": 48, "thickness_A": 16.6, "surface_cell": {"a": 5.01, "b": 8.68, "gamma": 90.0}}}, "ground_state": {"method": "r²SCAN", "program": "dft", "energy_above_hull_meV_per_atom": 7, "magnetic_order": "ferromagnetic", "kind_of_order_is_decided_in_this_method": false}, "notes_on_the_results": {"notes": ["Another cut of this face gives 1.09 J/m², as the mean of its two sides.", "The remaining notes are on the crystal's structure and ground state.", "The magnetic order is undecided, since the lowest states are too close to rank with confidence. DFT often gives a metal weak moments that the real one lacks, so this one's may not be real."]}, "run_times": {"this_property": ["The learned potential PET-OMat, first guess at the structure, which DFT may not use (12 atoms): 10 s on 4 vCPUs (AMD EPYC).", "The learned potential PET-OMat, screening and relaxations of candidate slabs, 3 runs (at most 96 atoms): from 91 s (1 face) to 5.7 min (13 faces) on 16 vCPUs (AMD EPYC), summing to 9.3 min.", "r²SCAN relaxation in a fixed cell, 5 runs (spin-polarised, cell with vacuum): from 49 s (24 atoms, 64 k-points, 4 steps) to 29 min (72 atoms, 20 k-points, 24 steps) on 16 vCPUs (AMD EPYC), summing to 43 min.", "r²SCAN single point, 10 runs (spin-polarised): from 63 s (24 atoms, 121 k-points, cell with vacuum) to 10 min (36 atoms, 121 k-points, cell with vacuum) on 16 vCPUs (AMD EPYC), summing to 46 min.", "Together these used 26 vCPU-hours.", "These runs were for 5 cuts of its faces together."]}}